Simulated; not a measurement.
{"formula": "HfS2", "space_group": "P-3m1", "property": "a dopant's or impurity's charge states, levels and formation energy", "of": {"defect": "Pb on Hf's site"}, "series": ["Guests on Hf's site in HfS2 (P-3m1)", "Pb on Hf's site in different crystals"], "results": {"r²SCAN+rVV10": {"method": {"name": "r²SCAN+rVV10 supercell at one k-point, searched from several starting structures in PBEsol, corrected for its size, and set against HSE06's band edges, with the energies of the states that are stable or nearly so from a larger supercell of 108 atoms at four k-points", "program": "VASP 6.6.1 for the supercells and the alignment of the band edges, and our DFT code for the host's permittivities, gap in HSE06 and competing phases, with our own scripts for the search, the relaxations and the size correction", "known_error": "As it's run here, against 16 measured levels of s and p elements on a site (12 in Si or Ge), this method was 0.09 eV off on average, or 7% of the gap (34% at worst), where guessing mid-gap is 31% off. That passed our mark. It gave no value for 2 more. The tests of the method as it's run here weren't blind: the calculation, and our rules for which values count, were refined after results on those cases had been seen, though nothing was fitted to them. Formation energies were checked only for 8 interstitial 3d metals in Si, and were 0.43 eV (16%) from measured ones on average, and mostly too low.", "formation_energies": "They are VASP's, all lowered by 0.10 eV, which is our DFT code's difference from it on single points at a charge of −2, each with its own elements. That is because VASP's PAW files here are lighter."}, "values": {"host_band_gap_in_HSE06_eV": 1.85, "stable_charges": [0, -1, -2], "transition_levels": [{"charges": "0/-1", "above_valence_band_eV": 0.8, "below_conduction_band_eV": 1.06}, {"charges": "-1/-2", "above_valence_band_eV": 0.91, "below_conduction_band_eV": 0.94}], "formation_energy_with_fermi_level_at_valence_band_top_eV": {"+2": 2.89, "+1": 2.65, "0": 1.93, "-1": 2.73, "-2": 3.64}, "formation_energy_with_fermi_level_in_mid_gap_eV": 1.78, "growth_for_these_energies": {"favours_the_defect": "most", "chemical_potentials_from_elements_at_0_K_eV": {"Pb": -1.27, "Hf": -5.1}, "in_equilibrium_with": ["solid PbHfS₃ from the Materials Project", "solid HfS₃ from the Materials Project"]}, "unpaired_electrons": {"0": 0, "-1": 1, "-2": 0}, "capture_of_a_carrier": {"check_of_the_relaxation_energy": {"method": "r²SCAN+rVV10 in VASP, on its own structures, corrected for each cell's size", "in_the_first_supercell_at_one_k_point_eV": 0.29, "in_108_atoms_with_four_k_points_eV": 0.32}, "charge_before": -1, "captures": "electron", "zero_phonon_line_eV": 0.94, "relaxation_energy_eV": 0.29, "mean_phonon_energy_meV": 30, "huang_rhys_factor": 9.6, "classical_barrier_to_nonradiative_capture_eV": 0.36, "emission_peak_if_radiative_eV": 0.65, "emission_width_at_300_K_eV": 0.31}}, "bader_charges": {"method": "Bader's partition of r²SCAN+rVV10's density in our DFT code, on VASP's structures and spins, in units of e. They are usually much smaller than formal charges.", "by_the_cell's_charge": {"0": {"guest": 1.32, "atom_that_it_replaces": 2.25, "nearest_neighbours": [{"element": "S", "count": 6, "mean_charge": -0.98, "in_the_perfect_crystal": -1.12}]}, "−1": {"guest": 1.16, "atom_that_it_replaces": 2.25, "nearest_neighbours": [{"element": "S", "count": 6, "mean_charge": -1.03, "in_the_perfect_crystal": -1.12}]}, "−2": {"guest": 1.01, "atom_that_it_replaces": 2.25, "nearest_neighbours": [{"element": "S", "count": 6, "mean_charge": -1.08, "in_the_perfect_crystal": -1.12}]}}}, "second_code": {"method": "Our DFT code repeated the stable states in r²SCAN+rVV10 as single points on VASP's structures and spins, with its own PAW files and its own energies of the elements. It then searched each for a lower electronic state, with the spin free and the atoms held. The structures, the band edges, any change in a larger supercell and any hydrogen-like estimate are taken from the first calculation, so those aren't checked.", "levels_above_valence_band": {"(0/−1)": {"VASP_eV": 0.8, "dft_eV": 0.79, "difference_as_percent_of_the_gap": -0.3}, "(−1/−2)": {"VASP_eV": 0.91, "dft_eV": 0.9, "difference_as_percent_of_the_gap": -0.9}}, "formation_energy_from_the_elements_in_mid_gap": {"VASP_eV": 5.72, "dft_eV": 5.62, "difference_as_percent": -1.7}, "search_by_charge": {"0": "It found no state more than 0.05 eV lower.", "−1": "It found no state more than 0.05 eV lower.", "−2": "It found no state more than 0.05 eV lower."}}, "g0w0": {"method": "Our DFT code ran G₀W₀ from r²SCAN, without spin–orbit coupling, on the host's own cell, with a k-mesh of 5×5×3, and on the defect's closed shells, with the supercell's 54 sites and one k-point. A closed shell's quasiparticle gives the level with the atoms held, and our own code corrects that for the cell's size, taking its charge as a point. VASP's energy of the relaxation that follows is added where an electron leaves, and subtracted where one arrives. A level that takes several electrons at once is the mean of its steps. These levels weren't converged in the cell's size or checked against measurements, and a d or f level can depend strongly on the functional from which G₀W₀ starts.", "host's_gap_eV": 2.16, "levels": {"(0/−1)": {"r²SCAN+rVV10's_level_as_percent_of_HSE06's_gap": 43, "G₀W₀'s_level_above_its_valence_band_eV": 0.85, "as_percent_of_its_gap": 39, "steps": [{"from_charge": 0, "to_charge": -1, "G₀W₀'s_level_with_the_atoms_held_eV": 1.33, "r²SCAN+rVV10's_relaxation_energy_eV": 0.35, "change_in_a_larger_supercell_eV": -0.13}]}, "(−1/−2)": {"r²SCAN+rVV10's_level_as_percent_of_HSE06's_gap": 49, "G₀W₀'s_level_above_its_valence_band_eV": 1.03, "as_percent_of_its_gap": 48, "steps": [{"from_charge": -2, "to_charge": -1, "G₀W₀'s_level_with_the_atoms_held_eV": 1.02, "r²SCAN+rVV10's_relaxation_energy_eV": 0.36, "change_in_a_larger_supercell_eV": -0.35}]}}}}, "HSE06": {"method": {"name": "HSE06 supercell at one k-point, with the atoms relaxed from where r²SCAN+rVV10 left them after a search in PBEsol, and corrected for its size, with r²SCAN+rVV10's changes of energy in a larger supercell of 108 atoms at four k-points", "program": "Our DFT code, after the semilocal runs in VASP 6.6.1, with our own scripts for the search, the relaxations and the size correction", "known_error": "As it's run here, against 18 measured levels of s and p elements on a site (13 in Si or Ge), this method was 0.08 eV off on average, or 9% of the gap (36% at worst), and mostly too high, where guessing mid-gap is 32% off. That passed our mark. The tests of the method as it's run here weren't blind: the calculation, and our rules for which values count, were refined after results on those cases had been seen, though nothing was fitted to them."}, "values": {"host_band_gap_eV": 1.86, "stable_charges": [0, -1, -2], "transition_levels": [{"charges": "0/-1", "above_valence_band_eV": 0.86, "below_conduction_band_eV": 1.01}, {"charges": "-1/-2", "above_valence_band_eV": 0.95, "below_conduction_band_eV": 0.91}], "capture_of_a_carrier": {"check_of_the_relaxation_energy": {"method": "r²SCAN+rVV10 in VASP, on its own structures, corrected for each cell's size", "in_the_first_supercell_at_one_k_point_eV": 0.36, "in_108_atoms_with_four_k_points_eV": 0.31}, "charge_before": -2, "captures": "hole", "zero_phonon_line_eV": 0.95, "relaxation_energy_eV": 0.41, "mean_phonon_energy_meV": 31, "huang_rhys_factor": 13.3, "classical_barrier_to_nonradiative_capture_eV": 0.18, "emission_peak_if_radiative_eV": 0.54, "emission_width_at_300_K_eV": 0.36}}}, "DD-RSH-CAM": {"method": {"name": "DD-RSH-CAM supercell at one k-point, with the atoms relaxed from where r²SCAN+rVV10 left them after a search in PBEsol, and corrected for its size, with r²SCAN+rVV10's changes of energy in a larger supercell of 108 atoms at four k-points", "program": "Our DFT code, after the semilocal runs in VASP 6.6.1, with our own scripts for the search, the relaxations and the size correction", "known_error": "As it's run here, against 16 measured levels of s and p elements on a site (13 in Si or Ge), this method was 0.10 eV off on average, or 10% of the gap (42% at worst), and mostly too high, where guessing mid-gap is 31% off. That passed our mark. It gave no value for 2 more. The tests of the method as it's run here weren't blind: the calculation, and our rules for which values count, were refined after results on those cases had been seen, though nothing was fitted to them."}, "values": {"host_band_gap_eV": 2.07, "stable_charges": [0, -1, -2], "transition_levels": [{"charges": "0/-1", "above_valence_band_eV": 1.04, "below_conduction_band_eV": 1.03}, {"charges": "-1/-2", "above_valence_band_eV": 1.14, "below_conduction_band_eV": 0.93}], "capture_of_a_carrier": {"check_of_the_relaxation_energy": {"method": "r²SCAN+rVV10 in VASP, on its own structures, corrected for each cell's size", "in_the_first_supercell_at_one_k_point_eV": 0.35, "in_108_atoms_with_four_k_points_eV": 0.34}, "charge_before": -1, "captures": "hole", "zero_phonon_line_eV": 1.04, "relaxation_energy_eV": 0.39, "mean_phonon_energy_meV": 32, "huang_rhys_factor": 12.0, "classical_barrier_to_nonradiative_capture_eV": 0.28, "emission_peak_if_radiative_eV": 0.65, "emission_width_at_300_K_eV": 0.35}}}}, "agreement": "The functionals r²SCAN+rVV10, HSE06 and DD-RSH-CAM agree that this defect can turn negative (an acceptor level), and that it is stable at a charge of 0, −1 and −2. A level counts here however deep it is, and needn't dope the crystal. Of the levels that can be compared, (0/−1) differs most: r²SCAN+rVV10, HSE06 and DD-RSH-CAM put it 43%, 46% and 50% of the way up their gaps, and differ by 7% of the gap. These results aren't independent: the hybrids start from r²SCAN+rVV10's structures and spins, or from each other's, and try no other charge, and r²SCAN+rVV10 takes HSE06's band edges.", "formation_energy_from_the_elements_in_mid_gap": {"about": "The guest comes from its element at 0 K, and any atom that it replaces returns to its own, so no compound limits their chemical potentials. The Fermi level is in the middle of HSE06's gap, and each method has its own lowest charge there. The elements have r²SCAN's structures and magnetic orders in each method, but for weak moments and moves worth under 0.05 eV, and any change that r²SCAN found in a larger supercell is added in each. Unless it's noted otherwise, the r²SCAN and rev-vdW-DF2 values are VASP's, shifted by our DFT code's difference from it on single points in r²SCAN. The HSE06 value comes from the same code and supercells as its levels, with no dispersion forces. The rev-vdW-DF2 value comes from single points in VASP on r²SCAN's structures and spins, at each charge within 0.5 eV of the lowest in r²SCAN. HSE06's and rev-vdW-DF2's formation energies haven't been checked against measurements. The charge in mid-gap is −2 in r²SCAN+rVV10, −1 in HSE06, −2 in rev-vdW-DF2. HSE06's value rests on elemental Hf, and a hybrid is poorly suited to a metal with partly filled d bands.", "r²SCAN+rVV10": {"program": "VASP, shifted towards our DFT code", "charge": -2, "energy_eV": 5.62}, "HSE06": {"program": "our DFT code", "charge": -1, "energy_eV": 5.96, "by_charge_with_fermi_level_at_valence_band_top_eV": {"0": 6.03, "−1": 6.89, "−2": 7.84}}, "rev-vdW-DF2": {"program": "VASP, shifted towards our DFT code", "charge": -2, "energy_eV": 5.03}, "agreement": {"on_the_sign": "they agree", "spread_eV": 0.93, "spread_as_percent_of_the_mean_size": 17}}, "explaining_quantities": {"about": "These are for the first supercell, and the charges that came out stable, except those whose energy is only an estimate. Each functional relaxes from the last one's structure, and stops once it's predicted to gain under 8 meV more (16 in r²SCAN, after its first step), so distances may be a few hundredths of an Å off its own minimum, or still the last one's. One k-point can split bonds that should be equal, by as much as 6% for a soft centre in a narrow gap, and so a splitting of that size doesn't show a real distortion. A guest's move off its site may be false too. Orbitals are Kohn–Sham ones at the supercell's one k-point, which misses the band edges, and count from that functional's own valence-band top with no correction for the cell's charge, so they aren't transition levels. The nearest atoms needn't all be bonded.", "host_band_edges_on_r²SCAN+rVV10's_structure_with_the_mean_potentials_aligned": {"r²SCAN+rVV10": {"valence_band_top_eV": 0.0, "conduction_band_bottom_eV": 1.35}, "HSE06": {"valence_band_top_eV": -0.3, "conduction_band_bottom_eV": 1.55}}, "host_static_permittivity_in_r²SCAN_principal_values": [5.4, 35.5, 35.5], "r²SCAN+rVV10": {"moments_and_shares": "within VASP's atomic spheres", "nearest_atoms_of_the_replaced_atom_Å": {"S": [2.54, 2.54, 2.54, 2.54, 2.54, 2.54]}, "by_charge": {"0": {"nearest_atoms_Å": {"S": [2.65, 2.65, 2.65, 2.65, 2.67, 2.67]}, "guest_off_its_site_Å": 0.0, "largest_move_of_a_host_atom_Å": 0.13, "the_cell's_moment_μB": 0, "highest_filled_orbital": {"eV": -0.19, "percent_on_the_guest": 0}, "lowest_empty_orbital": {"eV": 0.6, "percent_on_the_guest": 25}}, "-1": {"nearest_atoms_Å": {"S": [2.71, 2.71, 2.72, 2.72, 2.72, 2.72]}, "guest_off_its_site_Å": 0.02, "largest_move_of_a_host_atom_Å": 0.2, "the_cell's_moment_μB": 1, "moment_on_the_guest_μB": 0.17, "highest_filled_orbital": {"eV": 0.65, "percent_on_the_guest": 25}, "lowest_empty_orbital": {"eV": 0.89, "percent_on_the_guest": 26}}, "-2": {"nearest_atoms_Å": {"S": [2.75, 2.76, 2.77, 2.78, 2.78, 2.79]}, "guest_off_its_site_Å": 0.02, "largest_move_of_a_host_atom_Å": 0.26, "the_cell's_moment_μB": 0, "highest_filled_orbital": {"eV": 0.96, "percent_on_the_guest": 25}, "lowest_empty_orbital": {"eV": 1.38, "percent_on_the_guest": 0}}}}, "HSE06": {"moments_and_shares": "Hirshfeld's and Voronoi's, in our DFT code", "nearest_atoms_of_the_replaced_atom_Å": {"S": [2.54, 2.54, 2.54, 2.54, 2.54, 2.54]}, "by_charge": {"0": {"nearest_atoms_Å": {"S": [2.62, 2.62, 2.62, 2.62, 2.65, 2.65]}, "guest_off_its_site_Å": 0.0, "largest_move_of_a_host_atom_Å": 0.11, "the_cell's_moment_μB": 0, "highest_filled_orbital": {"eV": -0.21, "percent_on_the_guest": 0}, "lowest_empty_orbital": {"eV": 1.16, "percent_on_the_guest": 18}}, "-1": {"nearest_atoms_Å": {"S": [2.7, 2.7, 2.7, 2.7, 2.7, 2.7]}, "guest_off_its_site_Å": 0.02, "largest_move_of_a_host_atom_Å": 0.18, "the_cell's_moment_μB": 1, "moment_on_the_guest_μB": 0.18, "highest_filled_orbital": {"eV": 0.79, "percent_on_the_guest": 18}, "lowest_empty_orbital": {"eV": 1.4, "percent_on_the_guest": 19}}, "-2": {"nearest_atoms_Å": {"S": [2.75, 2.75, 2.77, 2.78, 2.78, 2.79]}, "guest_off_its_site_Å": 0.01, "largest_move_of_a_host_atom_Å": 0.26, "the_cell's_moment_μB": 0, "highest_filled_orbital": {"eV": 1.07, "percent_on_the_guest": 19}, "lowest_empty_orbital": {"eV": 1.89, "percent_on_the_guest": 0}}}}, "DD-RSH-CAM": {"moments_and_shares": "Hirshfeld's and Voronoi's, in our DFT code", "nearest_atoms_of_the_replaced_atom_Å": {"S": [2.54, 2.54, 2.54, 2.54, 2.54, 2.54]}, "by_charge": {"0": {"nearest_atoms_Å": {"S": [2.62, 2.62, 2.62, 2.62, 2.64, 2.65]}, "guest_off_its_site_Å": 0.0, "largest_move_of_a_host_atom_Å": 0.1, "the_cell's_moment_μB": 0, "highest_filled_orbital": {"eV": -0.21, "percent_on_the_guest": 0}, "lowest_empty_orbital": {"eV": 1.45, "percent_on_the_guest": 18}}, "-1": {"nearest_atoms_Å": {"S": [2.69, 2.7, 2.7, 2.7, 2.7, 2.7]}, "guest_off_its_site_Å": 0.02, "largest_move_of_a_host_atom_Å": 0.18, "the_cell's_moment_μB": 1, "moment_on_the_guest_μB": 0.19, "highest_filled_orbital": {"eV": 0.87, "percent_on_the_guest": 18}, "lowest_empty_orbital": {"eV": 1.7, "percent_on_the_guest": 19}}, "-2": {"nearest_atoms_Å": {"S": [2.75, 2.75, 2.77, 2.77, 2.78, 2.78]}, "guest_off_its_site_Å": 0.02, "largest_move_of_a_host_atom_Å": 0.26, "the_cell's_moment_μB": 0, "highest_filled_orbital": {"eV": 1.15, "percent_on_the_guest": 19}, "lowest_empty_orbital": {"eV": 2.1, "percent_on_the_guest": 0}}}}}, "structure": {"host": {"relaxed_in": "r²SCAN+rVV10", "relaxed_by": "our DFT code", "cell": {"a": 3.63, "c": 5.88}, "sites": [["Hf", "1a", 0, 0, 0], ["S", "2d", "1/3", "2/3", 0.2446]], "starting_structure": "a calculated one from the Materials Project"}, "defect_in_r²SCAN+rVV10": {"supercell_vectors_Å": [[10.891, 0.0, 0.0], [5.446, 9.432, 0.0], [0.0, 0.0, 11.76]], "the_16_nearest_atoms_from_the_guest_by_charge_Å": {"0": [["S", 1.9, -1.1, 1.48], ["S", -1.9, 1.11, -1.48], ["S", 0.01, -2.2, -1.48], ["S", 0.0, 2.2, 1.47], ["S", -1.9, -1.1, 1.52], ["S", 1.9, 1.1, -1.52], ["Hf", -3.63, 0.0, 0.04], ["Hf", -1.82, -3.15, 0.04], ["Hf", 3.64, 0.0, -0.04], ["Hf", 1.83, 3.16, -0.04], ["Hf", -1.83, 3.16, 0.0], ["Hf", 1.83, -3.16, 0.0], ["S", 3.61, 2.08, 1.43], ["S", -3.6, -2.08, -1.43], ["S", -3.62, 2.1, 1.46], ["S", 0.01, -4.19, 1.46]], "-1": [["S", 1.97, -1.13, 1.48], ["S", -1.96, -1.13, 1.49], ["S", 0.01, 2.28, 1.48], ["S", -1.96, 1.13, -1.51], ["S", 1.96, 1.13, -1.52], ["S", 0.0, -2.26, -1.51], ["Hf", -1.81, 3.14, -0.02], ["Hf", 1.82, -3.14, -0.02], ["Hf", -1.81, -3.14, 0.0], ["Hf", -3.63, 0.0, 0.0], ["Hf", 1.82, 3.15, -0.04], ["Hf", 3.64, 0.01, -0.04], ["S", 3.63, 2.1, 1.43], ["S", 0.0, -4.19, 1.44], ["S", -3.63, 2.1, 1.44], ["S", -3.63, -2.09, -1.46]], "-2": [["S", 2.02, 1.16, -1.47], ["S", -2.0, -1.15, 1.51], ["S", -2.03, 1.15, -1.5], ["S", 2.02, -1.14, 1.53], ["S", -0.01, -2.34, -1.5], ["S", 0.01, 2.33, 1.54], ["Hf", -1.8, 3.11, 0.03], ["Hf", 1.8, -3.11, 0.02], ["Hf", -1.82, -3.13, 0.01], ["Hf", 1.82, 3.14, 0.03], ["Hf", -3.63, -0.01, 0.01], ["Hf", 3.64, 0.0, 0.03], ["S", 0.0, 4.19, -1.43], ["S", 0.0, -4.18, 1.47], ["S", 3.64, -2.09, -1.44], ["S", -3.64, 2.09, 1.48]]}}}, "notes": {"on all the methods": ["Charges from +2 to −2 were calculated, in a supercell of 54 atoms whose images lie 10.9 Å apart. There, at one mean-value k-point, away from Γ, VASP relaxed 48 defect structures with PBEsol, and then, with r²SCAN+rVV10, the best at each charge that the defect held. A relaxation stops, often at its first step in the second functional, once it is predicted to gain under 4 meV more in the first or 8 meV in the second (16 after its first step), and that gain is counted. One that runs out of steps may have up to 50 meV left. The size correction (after Kumagai and Oba) uses a static permittivity of 5 to 36 by axis. Of the structures in PBEsol, 24 began from random distortions, at charges of +2, 0, −1 and −2, and twelve of these came to no usable end. Where PBEsol left other forms near the best there, the lowest few were relaxed in r²SCAN+rVV10 too. Last, five in PBEsol began from the best structure of a nearby charge. That stage found no clearly lower state that is counted.", "Spin–orbit coupling is left out, and could move a level in the 6p shell of Pb by half an eV or more, though hardly one in its 6s shell. No sure result came of the search for a distortion that traps a hole at a charge of 0, so a lower state at a charge of +1 may have been missed.", "An electron that might trap itself beside it wasn't sought.", "At a charge of +2 the larger supercell changed the energy by far more than is usual, so the two cells may have relaxed to different structures, and the energies and levels there are less sure.", "Only the nearest neighbours are listed, so longer bonds may be left out.", "Every value leaves out spin–orbit coupling, which in r²SCAN+rVV10 hardly changes the host's gap.", "The host was relaxed with its symmetry kept. On a coarser k-mesh that both codes took, VASP's gap with the supercell's PAW files differs from our DFT code's in HSE06 by −0.019 eV (−1.0%), and in DD-RSH-CAM by −0.070 eV (−3.4%). The conduction-band bottom is set by our DFT code's gap, so depths below it from VASP's cells would change by as much against VASP's own.", "DD-RSH-CAM's share of exact exchange comes from the electronic permittivity in r²SCAN, and wasn't made self-consistent. Fitted to the screening in the random-phase approximation on r²SCAN's bands, its inverse range is 1.31 Å⁻¹.", "The search can still miss a lower structure. In 91 settled defects of a random sample, twelve further random starting structures at each charge that they held lowered the least energy at some Fermi level by over 0.1 eV in 11, in r²SCAN's first supercell. The median of those falls was 0.4 eV (17% of the gap), and the largest 1.9 eV. Counting unstable charges too, 27 of 424 states fell by over 0.1 eV. This record's values include no such further random structures.", "To scale any error here, 0.1 eV is 5.4% of this crystal's gap in HSE06. The tests and other runs of ours that the methods' notes cite mostly used earlier builds of the programs."], "on r²SCAN+rVV10": ["Aligned by the mean electrostatic potential, HSE06's valence-band top lies 0.30 eV below r²SCAN+rVV10's, and its conduction-band bottom 0.20 eV above r²SCAN+rVV10's, whose gap is 1.35 eV with the supercell's settings. Unless it is said below, a deep level stays put while those edges move, so its depth changes by that edge's shift.", "With r²SCAN+rVV10, VASP also relaxed the states that are stable or nearly so in a larger supercell, of 108 atoms whose images lie 13.9 Å apart, and corrected them likewise. That changed their energies by +1.17 eV at +2, +0.32 eV at +1, −0.01 eV at 0, −0.14 eV at −1 and −0.49 eV at −2. In that cell they and the perfect crystal were last relaxed with four k-points in place of one, which by itself changed their energies by up to 0.01 eV. The results include those changes, while the structures and the relaxation that follows a capture are the first cell's. Any other charge takes the change of the nearest one that was repeated. Counting from the valence-band top, the first cell alone gave (+2/0) at 0.11 eV; (0/−1) at 0.93 eV; (−1/−2) at 1.26 eV. A still larger cell might move (0/−1), (−1/−2) and the formation energy by up to as much again, either way.", "At a charge of 0, it has 6 S at 2.65 Å, where Hf had 6 S at 2.54 Å. At a charge of −1, with one unpaired electron, it has 6 S at 2.72 Å, where Hf had 6 S at 2.54 Å. At a charge of −2, it has 6 S at 2.75 to 2.79 Å, where Hf had 6 S at 2.54 Å.", "At a charge of −1 the defect can capture an electron from the conduction-band bottom, which frees 0.94 eV. The atoms then move, by 1.7 amu^½ Å in mass-weighted distance, and give 0.29 eV to phonons, so the emission peaks at 0.65 eV. Of that relaxation, 0.14 eV is the correction for the cell's size, mostly for the ions' polarisation beyond it. The motion and its forces are only those within the cell. By the forces that set off that motion, the phonons' mean energy is 30 meV, and so the Huang–Rhys factor is 9.6. That makes the band 0.22 eV wide at half its height in the cold, and 0.31 eV at 300 K. The two states' parabolas cross 0.36 eV up, which is the classical barrier to capture without light. Any error in HSE06's gap passes into these energies. Stiff modes rule the phonons' mean energy, so the Huang–Rhys factor is a lower bound. In our tests of an earlier version of this method in GaN, emission peaks were 0.15 to 0.9 eV too low, or 4 to 26% of its gap.", "With the Fermi level less than 0.04 eV below the conduction-band bottom its energy is below zero, so it would form until it had pushed the Fermi level back.", "The charge −1 is stable by only 0.06 eV, which is within this method's error, so it may not be stable at all.", "The chemical potentials rest on energies at 0 K in r²SCAN+rVV10, by our DFT code, of the elements, the host and any competing phases, each relaxed within its symmetry and searched for lower magnetic states in small cells. Those phases were picked from lists of known and predicted crystals by earlier calculations and learned potentials' estimates, so one may have been missed. Unmeasured cells that seem to be only the host with a little of the guest weren't counted."], "on HSE06": ["Our DFT code then relaxed the perfect cell and five of the defect's structures in HSE06, on the same lattice but without dispersion forces. The perfect cell's atoms moved by up to 0.01 Å, which gained 0.01 eV, and the defect's structures were given the same moves beforehand. The valence-band top and the gap of 1.86 eV are HSE06's by our DFT code for the crystal's own cell, whose atoms were relaxed likewise, but on a k-mesh and with its symmetry kept. That widened the gap by 0.01 eV.", "At each structure's end our DFT code searched for a lower electronic state, with the net spin free. The atoms were held in that search, so it can miss a state that is lower only once they have moved. For the states that count it found none more than 0.03 eV lower.", "With r²SCAN+rVV10, VASP also relaxed the states that are stable or nearly so in a larger supercell, of 108 atoms whose images lie 13.9 Å apart, and corrected them likewise. That changed their energies by +1.17 eV at +2, +0.32 eV at +1, −0.01 eV at 0, −0.14 eV at −1 and −0.49 eV at −2. In that cell they and the perfect crystal were last relaxed with four k-points in place of one, which by itself changed their energies by up to 0.01 eV. HSE06 wasn't run in that cell, and its energies at those charges are given the same changes. A still larger cell might move a level by up to as much again, either way. Any other charge takes the change of the nearest one that was repeated.", "As the Fermi level rises through the gap, the defect's charge goes from 0 to −1, then −2. (0/−1) lies 0.86 eV above the valence-band top and 1.01 eV below the conduction-band bottom. (−1/−2) lies 0.95 eV above the valence-band top and 0.91 eV below the conduction-band bottom. No positive state was found to be stable in the gap.", "Counting from the valence-band top, the study from r²SCAN+rVV10's energies, in HSE06's gap of 1.85 eV on r²SCAN's structure, has (0/−1) at 0.80 eV; (−1/−2) at 0.91 eV.", "At a charge of 0, it has 6 S at 2.62 to 2.65 Å, where Hf had 6 S at 2.55 Å. At a charge of −1, with one unpaired electron and 54% of the atoms' spin on one Pb and four S, it has 6 S at 2.70 Å, where Hf had 6 S at 2.55 Å. At a charge of −2, it has 6 S at 2.75 to 2.79 Å, where Hf had 6 S at 2.55 Å.", "At a charge of +2 it can rearrange, but the best such structure that was found misses being stable by 0.72 eV where it comes nearest: it has 6 S at 2.67 to 3.14 Å, where Hf had 6 S at 2.55 Å (of which 3 S are now 3.67 to 4.78 Å away), and lies 2.4 Å off the site, and 3 S atoms have moved 0.8 to 0.9 Å off their sites, and two S have formed a bond of 2.10 Å.", "The defect's own relaxation in HSE06 gained 0.03 eV at +2, 0.03 eV at +1, 0.03 eV at 0, 0.03 eV at −1 and 0.03 eV at −2.", "At a charge of −2 the defect can capture a hole from the valence-band top, which frees 0.95 eV. The atoms then move, by 1.7 amu^½ Å in mass-weighted distance, and give 0.41 eV to phonons, so the emission peaks at 0.54 eV. Of that relaxation, 0.24 eV is the correction for the cell's size, mostly for the ions' polarisation beyond it. The motion and its forces are only those within the cell. By the forces that set off that motion, the phonons' mean energy is 31 meV, and so the Huang–Rhys factor is 13. That makes the band 0.27 eV wide at half its height in the cold, and 0.36 eV at 300 K. The two states' parabolas cross 0.18 eV up, which is the classical barrier to capture without light. Any error in HSE06's gap passes into these energies. Stiff modes rule the phonons' mean energy, so the Huang–Rhys factor is a lower bound. This hybrid's light, as it's calculated here, wasn't checked against measurement.", "The charge −1 is stable by only 0.04 eV, which is within this method's error, so it may not be stable at all."], "on DD-RSH-CAM": ["Our DFT code then relaxed the perfect cell and five of the defect's structures in DD-RSH-CAM, on the same lattice but without dispersion forces. The perfect cell's atoms moved by up to 0.01 Å, which gained 0.02 eV, and the defect's structures were given the same moves beforehand. The valence-band top and the gap of 2.07 eV are DD-RSH-CAM's by our DFT code for the crystal's own cell, whose atoms were relaxed likewise, but on a k-mesh and with its symmetry kept. That hardly changed the gap. DD-RSH-CAM's share of exact exchange falls from 100% at short range to 13% at long range, which is the inverse of the crystal's electronic permittivity, and is half way between at 0.4 Å. Where a band edge is made of d levels whose shell isn't full, DD-RSH-CAM's gap can be far too wide: by 1 to 3 eV in the monoxides from MnO to NiO (Liu et al., 2020, J. Phys.: Condens. Matter 32, 015502). In our tests it is 0.7 eV too wide in TiO₂, whose shell is empty, and in LiCoO₂, whose cobalt has no moment, it is 6.5 eV where HSE06 gives 4.2.", "At each structure's end our DFT code searched for a lower electronic state, with the net spin free. The atoms were held in that search, so it can miss a state that is lower only once they have moved. For the states that count it found none more than 0.03 eV lower.", "With r²SCAN+rVV10, VASP also relaxed the states that are stable or nearly so in a larger supercell, of 108 atoms whose images lie 13.9 Å apart, and corrected them likewise. That changed their energies by +1.17 eV at +2, +0.32 eV at +1, −0.01 eV at 0, −0.14 eV at −1 and −0.49 eV at −2. In that cell they and the perfect crystal were last relaxed with four k-points in place of one, which by itself changed their energies by up to 0.01 eV. DD-RSH-CAM wasn't run in that cell, and its energies at those charges are given the same changes. A still larger cell might move a level by up to as much again, either way. Any other charge takes the change of the nearest one that was repeated.", "As the Fermi level rises through the gap, the defect's charge goes from 0 to −1, then −2. (0/−1) lies 1.04 eV above the valence-band top and 1.03 eV below the conduction-band bottom. (−1/−2) lies 1.14 eV above the valence-band top and 0.93 eV below the conduction-band bottom. No positive state was found to be stable in the gap (though the crossing (+2/0) lies only 0.26 eV inside the valence band).", "Counting from the valence-band top, the study from r²SCAN+rVV10's energies, in HSE06's gap of 1.9 eV, has (0/−1) at 0.80 eV; (−1/−2) at 0.91 eV. That puts (0/−1) 1.06 eV and (−1/−2) 0.94 eV below HSE06's conduction-band bottom.", "At a charge of 0, it has 6 S at 2.63 Å, where Hf had 6 S at 2.55 Å. At a charge of −1, with one unpaired electron and 53% of the atoms' spin on one Pb and four S, it has 6 S at 2.70 Å, where Hf had 6 S at 2.55 Å. At a charge of −2, it has 6 S at 2.75 to 2.78 Å, where Hf had 6 S at 2.55 Å.", "At a charge of +2 it can rearrange, but the best such structure that was found misses being stable by 0.53 eV where it comes nearest: it has 6 S at 2.68 to 3.14 Å, where Hf had 6 S at 2.55 Å (of which 3 S are now 3.67 to 4.78 Å away), and lies 2.4 Å off the site, and 3 S atoms have moved 0.8 to 0.9 Å off their sites, and two S have formed a bond of 2.10 Å.", "The defect's own relaxation in DD-RSH-CAM gained 0.03 eV at +2, 0.03 eV at +1, 0.03 eV at 0, 0.02 eV at −1 and 0.02 eV at −2.", "At a charge of −1 the defect can capture a hole from the valence-band top, which frees 1.04 eV. The atoms then move, by 1.6 amu^½ Å in mass-weighted distance, and give 0.39 eV to phonons, so the emission peaks at 0.65 eV. Of that relaxation, 0.21 eV is the correction for the cell's size, mostly for the ions' polarisation beyond it. The motion and its forces are only those within the cell. By the forces that set off that motion, the phonons' mean energy is 32 meV, and so the Huang–Rhys factor is 12. That makes the band 0.26 eV wide at half its height in the cold, and 0.35 eV at 300 K. The two states' parabolas cross 0.28 eV up, which is the classical barrier to capture without light. Any error in DD-RSH-CAM's gap passes into these energies. Stiff modes rule the phonons' mean energy, so the Huang–Rhys factor is a lower bound. This hybrid's light, as it's calculated here, wasn't checked against measurement.", "The charge −1 is stable by only 0.05 eV, which is within this method's error, so it may not be stable at all."]}, "run_times": ["HSE06 single point, with a search for lower states, in our DFT code, 2 runs (54 atoms): 207 to 373 s each on 8 vCPUs (AMD EPYC, Intel Xeon).", "HSE06 relaxation, with a search for lower states, in our DFT code, 6 runs (54 atoms): 173 to 1,052 s each on 8 vCPUs (AMD EPYC, Intel Xeon).", "HSE06 band edges of the host in our DFT code (3 atoms): 7 s on 16 vCPUs (AMD EPYC).", "HSE06 relaxation of the host's own cell in our DFT code (3 atoms): 13 s on 8 vCPUs (Intel Xeon).", "HSE06 band edges of the host in our DFT code (3 atoms): 11 s on 8 vCPUs (AMD EPYC).", "DD-RSH-CAM single point, with a search for lower states, in our DFT code, 2 runs (54 atoms): 289 to 323 s each on 8 vCPUs (AMD EPYC, Intel Xeon).", "DD-RSH-CAM relaxation, with a search for lower states, in our DFT code, 6 runs (54 atoms): 166 to 1,295 s each on 8 vCPUs (AMD EPYC, Intel Xeon).", "DD-RSH-CAM band edges of the host in our DFT code (3 atoms): 7 s on 16 vCPUs (AMD EPYC).", "DD-RSH-CAM relaxation of the host's own cell in our DFT code (3 atoms): 11 s on 8 vCPUs (AMD EPYC).", "DD-RSH-CAM band edges of the host in our DFT code (3 atoms): 16 s on 8 vCPUs (Intel Xeon).", "HSE06 single point of a reference in our DFT code, 2 runs (1 to 2 atoms): 15 to 21 s each on 8 vCPUs (AMD EPYC).", "r²SCAN+rVV10 single point, with a search for lower states, in our DFT code, 4 runs (54 atoms): 49 to 185 s each on 8 vCPUs (AMD EPYC, Intel Xeon).", "r²SCAN+rVV10 single point of a reference in our DFT code, 2 runs (1 to 2 atoms): 2 to 22 s each on 8 vCPUs (AMD EPYC, Intel Xeon).", "G₀W₀ of the host in our DFT code (3 atoms): 8 s on 16 vCPUs (AMD EPYC).", "G₀W₀ of a doped supercell in our DFT code, 2 runs (54 atoms): 81 to 234 s each on 16 vCPUs (AMD EPYC)."]}